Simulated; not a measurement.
{"property": "local vibrational modes of a defect", "host": "germanium", "formula": "Ge", "defect": "C on a site of Ge paired with a vacancy of Ge", "symbol": "C_Ge–v_Ge", "charge": "-2", "space_group_of_the_host": "Fd-3m", "series": ["Local modes of C on a site of Ge paired with another defect, in germanium", "Local modes of C_Ge–v_Ge in germanium, by charge", "Local modes of C_Ge–v_Ge(-2) across hosts"], "method": "Every value is calculated by DFT, and not measured, in the plane-wave PAW program VASP 6.6.1, and is in the meta-GGA r²SCAN unless it's under another method's name. The cell has 64 sites, on the measured lattice (at 298 K, doi:10.1107/S0021889875010965), with a shifted 2×2×2 k-mesh, a cutoff of 500 eV and the PAW files C_GW_new and Ge_d. Its charge has a uniform background, and its forces no correction for that. Each run began with a rough one in PBEsol, from neutral atoms, whose mismatch in charge can set off a BRMIX warning there. The form and spin that it starts from were the lowest at this charge in HSE06, in a search of many sites, shapes and spins in our DFT code, on an earlier build, in which this charge is stable for some Fermi levels. That leaves out states whose carrier spreads into the host's bands. Such a search misses a lower form in about 4% of cases. r²SCAN relaxed that start, and moved the light atom (C#1) by ±0.02 Å along three axes. The other force constants began as the perfect supercell's in r²SCAN, with guessed springs for new bonds. Those that a local mode needs were then calculated, by further moves along it, until at least 95% of it lay along calculated moves. That analysis is by our own code. To compare methods, r²SCAN, the screened hybrid HSE06 and the GGAs PBEsol and RPBE were each set to relax the defect in a cell of 64 sites with one k-point, and to move it there along the highest of those modes, up to three (only the highest of a degenerate set), allowing for a small change in their shape. All keep that one lattice. Each method's own would change its values. There is no dispersion term, spin–orbit coupling, temperature or zero-point expansion of the lattice.", "lab_check": "For modes of heavier atoms, r²SCAN passed a check against 45 measured lines in semiconductors, with none in an oxide. It found no mode for one. Its harmonic values of the rest were 2.0% off on average and 9% at worst, and its changes between defects in one host were 8% off, with the right sign in 269 of the 270 that were over 3%. HSE06 was about 2% off, and PBEsol and RPBE 3 to 4% too low. Over both H and heavier atoms, 45 isotope shifts were 4.6% off. Most of the measured lines were read in abstracts, reviews and tables, and no mode in a gap of the host's bands was among them.", "known_error": "No larger cell was tried in this host. In silicon, a cell of this size with this k-mesh mostly gave wavenumbers up to 3% lower than one of 216 sites, and another structure for H beside Pt or Ag. Harder PAW files at 950 eV changed 115 defects' modes by 0.5% on average and 7% at most. Moving every atom changed three defects' by at most 0.2%. A mode near a band's edge can count as local in one cell and not in another, and one can be missed if it's weakly localised, above all in a gap, or if it lies mostly on a displaced neighbour. Under 1,000 cm⁻¹ HSE06's values, which come from its forces, are now and then rough. ", "definitions": "A local mode here lies outside the perfect crystal's phonon bands (over 1% above their top, or in a gap and 2.5% clear of them), and has at least 30% of its kinetic energy on the light atoms and their neighbours. The defect's other atoms may have modes of their own, which are given apart, and only where they were calculated and lie over 2% above the bands. The point group is that of the atoms within about 3 Å of the defect, to 0.05 Å. Modes that it makes degenerate are given as one, at their mean, since the cell's shape and its k-points can split them, and can lower the point group too. Wavenumbers are harmonic unless they're called anharmonic, and are for each element's commonest isotope. Whether a mode shows in infrared absorption or Raman scattering isn't calculated. A light atom's force constants and own wavenumbers are with every other atom held, along its three principal axes, and aren't lines of a spectrum. Its quartiles are those of the wavenumbers among which its kinetic energy along that axis is shared once all atoms move. Inside the host's bands these are rough, since they rest mostly on the perfect crystal's force constants, and are no sharp lines. A small v is a vacancy.", "structure_in_r²SCAN": {"shape": "One C lies 0.51 Å from a 4-fold site of Ge, with 3 Ge at 1.98 Å. A 4-fold site of Ge is empty, 2.96 Å from the C.", "point_group": "C3v", "atoms_Å": {"C#1": "0.000 0.000 0.000", "Ge#2": "1.441 0.959 0.957", "Ge#3": "-0.957 0.959 -1.442", "Ge#4": "-0.958 -1.442 0.958"}, "largest_force_left_eV/Å": 0.005}, "electrons_in_r²SCAN": {"net_spin_μB": 2, "moments_in_the_atoms'_spheres_μB": {"C#1": 0.24}, "least_gap_within_one_spin_at_the_k_point_eV": 0.45, "energies_of_other_net_spins_above_it_unrelaxed_with_64_sites_and_one_k_point_eV": {"0 μB, with every electron paired (opposed spins weren't tried, and may lie lower)": 0.19, "4 μB": 0.99}}, "top_of_the_host's_phonon_bands_in_r²SCAN": "297 cm⁻¹, from the force constants of a perfect cell of 216 sites.", "local_modes": [{"r²SCAN_wavenumber_cm⁻¹": 637, "degeneracy": 2, "split_in_this_cell_into_cm⁻¹": [637, 637], "lies": "115% above the host's phonon bands", "shares_of_its_kinetic_energy": {"C#1": 0.93, "Ge#2": 0.02, "Ge#3": 0.02, "Ge#4": 0.02}, "isotopes_in_r²SCAN": [{"change": "¹³C in place of ¹²C at C#1", "wavenumber_cm⁻¹": 614, "shift_cm⁻¹": -23.3}], "by_method_with_64_sites_and_one_k_point_cm⁻¹": {"r²SCAN": 606, "HSE06": 620, "PBEsol": 612, "RPBE": 611}, "methods'_range_as_%_of_their_mean": 2.3}], "light_atoms_in_r²SCAN": [{"atom": "C#1", "neighbours_Å": {"Ge#4": 1.978, "Ge#3": 1.978, "Ge#2": 1.978}, "principal_axes": [{"axis": "-0.43 -0.82 0.39", "force_constant_eV/Å²": 16.7, "own_wavenumber_cm⁻¹": 616, "quartiles_cm⁻¹": [640, 640, 640]}, {"axis": "0.69 -0.02 0.72", "force_constant_eV/Å²": 16.7, "own_wavenumber_cm⁻¹": 616, "quartiles_cm⁻¹": [640, 640, 640]}, {"axis": "-0.58 0.58 0.58", "force_constant_eV/Å²": 3.2, "own_wavenumber_cm⁻¹": 269, "quartiles_cm⁻¹": [230, 300, 300]}]}], "bonds_by_method_with_64_sites_and_one_k_point_Å": {"mean from C#1 to Ge#4, Ge#3 and Ge#2": {"r²SCAN": 1.993, "HSE06": 1.992, "PBEsol": 1.973, "RPBE": 1.984}}, "host_crystal": {"primitive_cell_Å": ["0.0000 2.8289 -2.8289", "-2.8285 -2.8288 0.0000", "0.0000 2.8289 2.8289"], "supercell_matrices": {"64 sites": [[2, 4, 2], [2, 0, 2], [2, 0, -2]]}}, "run_times": ["r²SCAN relaxation, force constants and local modes, in VASP, in the small cell, on a 2×2×2 k-mesh (63 atoms): 8,538 s on 32 vCPUs (Intel Xeon).", "r²SCAN relaxation and displacements, in VASP, in the small cell (63 atoms): 1,621 s on 32 vCPUs (AMD EPYC).", "HSE06 relaxation and displacements, in VASP, in the small cell (63 atoms): 6,615 s on 32 vCPUs (AMD EPYC).", "PBEsol relaxation and displacements, in VASP, in the small cell (63 atoms): 768 s on 32 vCPUs (AMD EPYC).", "RPBE relaxation and displacements, in VASP, in the small cell (63 atoms): 759 s on 32 vCPUs (AMD EPYC).", "r²SCAN single point at another spin, in VASP, in the small cell (63 atoms): 317 s on 16 vCPUs (Intel Xeon).", "r²SCAN single point at another spin, in VASP, in the small cell (63 atoms): 235 s on 32 vCPUs (AMD EPYC)."]}